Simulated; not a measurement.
{"formula": "YCo6Ge6", "space_group": "Immm", "property": "plasma frequency and Fermi velocity", "method": {"name": "r²SCAN", "program": "The DFT code and BoltzTraP2 26.3.1", "known_error": "In our tests on 28 metals, its plasma frequencies missed the measured ones by 13% in the median and were mostly too high, most of all in the magnets Fe and FeSn, at 1.7 and 2.6 times the measured."}, "notes": ["BoltzTraP2 interpolated the bands from 720 irreducible k-points. The sums over the Fermi surface are at 300 K, without spin–orbit coupling. The plasma frequency is Drude's, unscreened. All electrons are taken to have one mean free path λ, which isn't calculated. Correlations that make electrons heavier are left out.", "These are the figures of the magnetic order that is given, and can change much with that order.", "The remaining notes are on the crystal's structure and ground state.", "r²SCAN puts the magnetic metals Cr, Fe and Co too low in energy beside many of their compounds, so one that has been made can seem unstable, most of all where that element is among its competing phases.", "r²SCAN can give a metal moments that are too large, or that the real one lacks, and can choose the wrong order."], "structure": {"cell": {"a": 5.083, "b": 7.8, "c": 8.752}, "sites": [["Y", "2a", 0, 0, 0], ["Co", "4h", 0, 0.247, 0.5], ["Co", "8k", 0.25, 0.25, 0.25], ["Ge", "4g", 0, 0.3456, 0], ["Ge", "4i", 0, 0, 0.3365], ["Ge", "4j", 0.5, 0, 0.1696]], "relaxed_in": "r²SCAN", "starting_structure": "a calculated one from the Alexandria database"}, "values": {"plasma_frequency_eV": 2.09, "rms_fermi_velocity_1e5_m_per_s": 3.31, "resistivity_times_mean_free_path_1e-16_ohm_m2": 39.1, "lowest_plasma_frequency_eV": 1.49, "highest_plasma_frequency_eV": 2.68, "resistivity_times_mean_free_path_along_best_axis_1e-16_ohm_m2": 25.0, "resistivity_times_mean_free_path_along_worst_axis_1e-16_ohm_m2": 79.0}, "ground_state": {"method": "r²SCAN", "program": "dft", "energy_above_hull_meV_per_atom": 78, "magnetic_order": "antiferromagnetic"}, "notes_on_the_results": {"notes": ["The plasma frequency is 2.68 eV along b, 1.91 along a and 1.49 along c, with a root mean square of 2.09. On their own k-mesh, these sums have 0.20 states per eV and atom at the Fermi level.", "The resistivity times λ is 25.0 × 10⁻¹⁶ Ω m² along b, 41.4 along a and 79.0 along c, with a harmonic mean of 39.1."]}, "run_times": {"this_property": ["r²SCAN single point with band energies, 12 runs (26 atoms, 288 k-points, spin-polarised): from 2.1 min (bands at 52 k-points) to 6.9 min (bands at 160 k-points) on 16 vCPUs (Intel Xeon), summing to 45 min.", "BoltzTraP2, band interpolation and Boltzmann transport, 4 runs (26 atoms, 28 bands): from 5 s (52 irreducible k-points) to 6 s (720 irreducible k-points) on 4 vCPUs (AMD EPYC), summing to 22 s.", "Together these used 12 vCPU-hours."]}}